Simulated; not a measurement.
{"formula": "ScCoSn", "space_group": "Cmcm", "property": "magnetic ground state among collinear orders", "method": {"name": "r²SCAN", "program": "dft", "known_error": "On metals of V to Ni other than oxides and halides in our tests, it told rightly whether a magnet has a net moment or is an antiferromagnet in 82 of 96, made strong magnets' net moments 14% too large on average, and gave moments to 13 of 22 that have no magnetic order. Its competing phases and elements may have used any of our builds. Put on one zero, their energies agreed within 0.13 meV per atom in nine of ten, but about one magnetic run in fifty ended in another state."}, "notes": ["The moments are spins alone, and a site's is that within a sphere whose radius is about 0.4 of its atom's shortest bond.", "The values with spin–orbit coupling rest on a further run, with no atom moved and the spins started along c. All the others leave it out.", "r²SCAN puts the magnetic metals Cr, Fe and Co too low in energy beside many of their compounds, so one that has been made can seem unstable, most of all where that element is among its competing phases.", "Plain r²SCAN's moments in the antiferromagnetic metals that we tested were about right where the measured ones are large, but 1 to 2 μB too high where those are about 2 μB or less. Plain r²SCAN also gives moments, small or large, to many metals that have no magnetic order."], "caution": "Some of these results are doubtful; see the notes after them.", "values": {"magnetic_order": "antiferromagnetic", "kind_of_order_is_decided_in_this_method": true, "net_moment_μB_per_formula_unit": 0.0, "site_moments_μB": {"Sc": [0.14, -0.14], "Co": [1.27, -1.27]}, "with_spin_orbit": {"sizes_of_spin_moments_μB": {"Co": 1.27}}, "without_it_on_the_same_k_points": {"sizes_of_spin_moments_μB": {"Co": 1.28}}, "list_of_orders": [{"order": "the ground state's order (spins opposed in none of the Co–Co pairs at 3.05 Å, none at 4.28 Å, all at 6.07 Å and none at 6.10 Å)", "energy_meV_per_magnetic_atom": -10.1}, {"order": "parallel spins", "energy_meV_per_magnetic_atom": 0}, {"order": "spins opposed in half of the Co–Co pairs at 3.05 Å, all at 4.28 Å, half at 6.07 Å and none at 6.10 Å", "energy_meV_per_magnetic_atom": 13.1}, {"order": "spins opposed in half of the Co–Co pairs at 3.05 Å, all at 4.28 Å, all at 6.07 Å and all at 6.10 Å", "energy_meV_per_magnetic_atom": 23}, {"order": "spins opposed in all of the Co–Co pairs at 3.05 Å, none at 4.28 Å, all at 6.07 Å and none at 6.10 Å", "energy_meV_per_magnetic_atom": 91}]}, "structure": {"cell": {"a": 4.263, "b": 11.609, "c": 4.339}, "sites": [["Sc", "4c", 0, 0.108, 0.25], ["Co", "4c", 0, 0.7543, 0.25], ["Sn", "4c", 0, 0.3822, 0.25]], "relaxed_in": "r²SCAN", "starting_structure": "a calculated one from the Alexandria database"}, "ground_state": {"method": "r²SCAN", "program": "dft", "energy_above_hull_meV_per_atom": 57}, "notes_on_the_results": {"notes": ["By their coarse meshes of k-points, the list's energies can be several meV off.", "Another structure of this formula, one from the Materials Project in space group Pnma, lies 35 meV per atom below the crystal.", "Spins are parallel out to 6.08 Å, and opposed in all of the Co–Co pairs at 6.10 Å and in all at 6.18 Å. The spins form alternating (010) layers, 5.8 Å apart.", "This is the lowest state found from ten collinear starts. The list's distances and energies, per Co, are from rougher runs with fewer k-points, on the structure relaxed from parallel spins. With the two compared states relaxed and with the full k-points, this state lies 11.8 meV per Co below parallel spins. The list leaves out further states, from +28 up."]}}